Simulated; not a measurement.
{"formula": "MnGa2Se4", "space_group": "I-4", "property": "Bader charges", "method": {"name": "r²SCAN, with Bader's analysis of the density", "program": "our DFT code", "known_error": "In our tests on over 100 crystals, our DFT code's and VASP's mean charges of an element differed by 0.01 e in the median, and by about 0.3 e at most, in perchlorates, where our DFT code's match a calculation with all the electrons."}, "notes": ["A Bader charge is not an oxidation state: in a salt it's usually smaller, and in an alloy it also counts how the atoms share the space.", "Our own script averages the atoms' charges, and gives any maximum of the density on a bond between two like atoms of a non-metal or metalloid to those atoms.", "The remaining notes are on the crystal's structure and ground state.", "r²SCAN can choose the wrong magnetic order, or give one to a crystal that really has none."], "caution": "The crystal's structure or ground state is in some doubt; see the notes after the results.", "structure": {"cell": {"a": 5.701, "c": 10.848}, "sites": [["Mn", "2a", 0, 0, 0], ["Ga", "2b", 0, 0, 0.5], ["Ga", "2c", 0, 0.5, 0.25], ["Se", "8g", 0.2346, 0.2466, 0.6335]], "relaxed_in": "r²SCAN", "starting_structure": "a measured one from the Crystallography Open Database"}, "values": {"mean_charges_e": {"Mn": 1.13, "Ga": 1.08, "Se": -0.82}, "mean_basin_volumes_Å3": {"Mn": 15.5, "Ga": 14.6, "Se": 32.9}}, "ground_state": {"method": "r²SCAN", "program": "our DFT code", "energy_above_hull_meV_per_atom": 0, "magnetic_order": "antiferromagnetic"}, "notes_on_the_results": {"notes": ["The remaining notes are on the crystal's structure and ground state.", "Without a U, the gap in r²SCAN of a compound with moments on an open d shell can be several times too narrow."]}, "run_times": {"this_property": ["Our DFT code, r²SCAN single point with Bader charges (14 atoms, 128 k-points, spin-polarised): 50 s on 16 vCPUs (AMD EPYC)."]}}